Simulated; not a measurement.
{"formula": "Hf6RuZn5", "space_group": "Cmmm", "property": "electric field gradients and quadrupole couplings", "method": {"name": "r²SCAN", "program": "dft", "known_error": "In our tests on 74 crystals, 83 quadrupole couplings of various elements lay typically 10% from the measured ones, and within 25% four times in five, though small ones can be far off."}, "notes": ["The gradients are for atoms at rest. Vzz is the tensor's principal value of largest size. A coupling is the size of eQVzz/h, for the isotope's tabulated quadrupole moment Q (Stone, IAEA, INDC(NDS)-0833, 2021). A site's number counts its element's sites in the structure's order.", "Spin–orbit coupling is left out, which can move the gradients at and beside Hf. In our tests it moved some heavy elements' by next to nothing, and Bi's in Bi₂Se₃ by over half."], "caution": "Some of these results are doubtful; see the notes after them.", "structure": {"cell": {"a": 4.624, "b": 13.861, "c": 6.562}, "sites": [["Hf", "4k", 0, 0, 0.2492], ["Hf", "8n", 0, 0.3353, 0.2474], ["Ru", "2b", 0.5, 0, 0], ["Zn", "2c", 0.5, 0, 0.5], ["Zn", "4i", 0, 0.1664, 0], ["Zn", "4j", 0, 0.1703, 0.5]], "relaxed_in": "r²SCAN", "starting_structure": "a calculated one from the Alexandria database"}, "values": {"sites": {"Hf1": {"Vzz_1e21_V_per_m2": -11.7, "asymmetry": 0.51, "isotope": "177Hf", "quadrupole_coupling_size_MHz": 953, "highest_NQR_line_MHz": 199}, "Hf2": {"Vzz_1e21_V_per_m2": -10.4, "asymmetry": 0.16, "isotope": "177Hf", "quadrupole_coupling_size_MHz": 846, "highest_NQR_line_MHz": 181}, "Ru": {"Vzz_1e21_V_per_m2": 2.17, "asymmetry": 0.01, "isotope": "101Ru", "quadrupole_coupling_size_MHz": 24.1, "highest_NQR_line_MHz": 7.24}, "Zn1": {"Vzz_1e21_V_per_m2": 1.9, "asymmetry": 0.04, "Vzz_axis": "along c", "isotope": "67Zn", "quadrupole_coupling_size_MHz": 5.59, "highest_NQR_line_MHz": 1.68}, "Zn2": {"Vzz_1e21_V_per_m2": -0.84, "asymmetry": 0.89, "Vzz_axis": "along c", "isotope": "67Zn", "quadrupole_coupling_size_MHz": 2.47, "highest_NQR_line_MHz": 0.665}, "Zn3": {"Vzz_1e21_V_per_m2": 0.28, "asymmetry": 0.65, "Vzz_axis": "along c", "isotope": "67Zn", "quadrupole_coupling_size_MHz": 0.821, "highest_NQR_line_MHz": 0.23}}}, "ground_state": {"method": "r²SCAN", "program": "dft", "energy_above_hull_meV_per_atom": 27, "magnetic_order": "none"}, "notes_on_the_results": {"notes": ["At Hf1, Hf2 and Ru, a coarser mesh of k-points may change the gradient by up to a quarter, or by 0.04 × 10²¹ V/m² where it is small.", "Where the asymmetry is near 1, Vzz's sign and axis say little."]}, "run_times": {"this_property": ["r²SCAN single point with electric field gradients, 2 runs (12 atoms): 10 s (432 k-points) and 25 s (900 k-points) on 16 vCPUs (AMD EPYC)."]}}